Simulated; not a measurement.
{"formula": "C11H15ClN4O2", "space_group": "P-1", "property": "Bader charges", "method": {"name": "r²SCAN+rVV10, with Bader's analysis of the density", "program": "our DFT code", "known_error": "In our tests on over 100 crystals, our DFT code's and VASP's mean charges of an element differed by 0.01 e in the median, and by about 0.3 e at most, in perchlorates, where our DFT code's match a calculation with all the electrons."}, "notes": ["Sites are numbered by element in the order of the structure's list, and are given only where an element's atoms differ by 0.05 e or more.", "A Bader charge is not an oxidation state: in a salt it's usually smaller, and in an alloy it also counts how the atoms share the space.", "Our own script averages the atoms' charges, and gives any maximum of the density on a bond between two like atoms of a non-metal or metalloid to those atoms.", "The remaining notes are on the crystal's structure and ground state.", "In a crystal of molecules, the gap in r²SCAN+rVV10 was typically 35 to 45% narrower than by G₀W₀ in our tests."], "values": {"mean_charges_e": {"C": 0.38, "H": 0.03, "O": -0.5, "N": -0.87, "Cl": -0.18}, "charges_of_unlike_sites_e": {"C1": 0.83, "C2": 0.34, "C3": 0.68, "C4": 0.02, "C5": 1.62, "C6": 0.01, "C7": 0.01, "C8": 0.02, "C9": 0.35, "C10": 0.32, "C11": 0.02, "H1": 0.01, "H2": 0.01, "H3": -0.01, "H4": 0.0, "H5": 0.05, "H6": 0.0, "H7": 0.01, "H8": 0.06, "H9": 0.01, "H10": 0.16, "H11": 0.06, "H12": 0.03, "H13": -0.01, "H14": -0.01, "H15": 0.08, "N1": 0.31, "N2": -1.28, "N3": -1.26, "N4": -1.25}, "mean_basin_volumes_Å3": {"C": 7.8, "H": 6.1, "O": 15.9, "N": 11.7, "Cl": 27.9}}, "structure": {"cell": {"a": 5.029, "b": 9.362, "c": 12.948, "alpha": 73.23, "beta": 80.97, "gamma": 88.92}, "sites": [["C", "2i", 0.0133, 0.102, 0.2651], ["C", "2i", 0.0615, 0.9759, 0.35], ["C", "2i", 0.2527, 0.998, 0.4127], ["C", "2i", 0.2931, 0.7716, 0.1271], ["C", "2i", 0.3004, 0.2438, 0.3182], ["C", "2i", 0.2929, 0.6446, 0.2326], ["C", "2i", 0.3217, 0.4696, 0.863], ["C", "2i", 0.3289, 0.3441, 0.9679], ["C", "2i", 0.3989, 0.5029, 0.2068], ["C", "2i", 0.419, 0.6054, 0.6172], ["C", "2i", 0.4281, 0.2013, 0.9427], ["H", "2i", 0.0905, 0.6221, 0.28], ["H", "2i", 0.1303, 0.3263, 0.0186], ["H", "2i", 0.1498, 0.7443, 0.0795], ["H", "2i", 0.18, 0.4383, 0.8166], ["H", "2i", 0.2274, 0.6595, 0.6293], ["H", "2i", 0.222, 0.8732, 0.147], ["H", "2i", 0.2508, 0.573, 0.8798], ["H", "2i", 0.2607, 0.4666, 0.1617], ["H", "2i", 0.2871, 0.1637, 0.8988], ["H", "2i", 0.3082, 0.9042, 0.4766], ["H", "2i", 0.3805, 0.4872, 0.6299], ["H", "2i", 0.4194, 0.6789, 0.2831], ["H", "2i", 0.4331, 0.112, 0.0186], ["H", "2i", 0.4652, 0.3764, 0.0161], ["H", "2i", 0.4815, 0.3453, 0.4663], ["O", "2i", 0.0163, 0.7313, 0.4505], ["O", "2i", 0.2587, 0.1859, 0.6651], ["N", "2i", 0.0675, 0.1679, 0.6205], ["N", "2i", 0.1309, 0.2309, 0.2491], ["N", "2i", 0.3697, 0.1275, 0.3994], ["N", "2i", 0.408, 0.3781, 0.306], ["Cl", "2i", 0.1972, 0.9031, 0.8279]], "relaxed_in": "r²SCAN+rVV10", "starting_structure": "a measured one from the Crystallography Open Database"}, "ground_state": {"method": "r²SCAN+rVV10", "program": "our DFT code", "energy_above_hull_meV_per_atom": 313, "magnetic_order": "none"}, "run_times": {"this_property": ["Our DFT code, r²SCAN+rVV10 single point with Bader charges (66 atoms, 84 k-points): 54 s on 16 vCPUs (Intel Xeon)."]}}